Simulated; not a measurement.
{"material": "amorphous Ga₃₉Ta₃₃Hf₂₈ oxide", "nominal_atomic_percent": {"Ga": 13.13, "Hf": 9.43, "O": 66.33, "Ta": 11.11}, "how_its_cells_were_made": "The learned potential PET-MAD-S 1.6 cooled 6 melts of about 99 atoms (starting temperature 4400 to 4500 K) at 96 to 99 K/ps, with its pressure corrected to DFT's, to 45% of their starting temperature, and then to 300 K in a few ps. VASP, in r²SCAN+rVV10 without spin, then relaxed each glass's atoms and volume at 0 K. Springs kept the hot anions from pairing. So fast a quench leaves more disorder than a real glass has, and the composition may really crystallise or unmix.", "cell": "Number 2 of 6. One cell's values scatter about the glass's.", "atoms_in_the_cell": {"Ga": 13, "Hf": 10, "O": 67, "Ta": 11}, "structure": {"method": "A learned potential's quench, last relaxed in r²SCAN+rVV10 by our DFT code.", "cubic_cell_side_angstrom": 10.786, "positions_angstrom": {"Ga": [[5.9, 10.14, 9.16], [8.43, 10.59, 0.72], [5.75, 4.32, 9.87], [5.55, 6.41, 7.58], [9.48, 5.84, 6.43], [3.12, 0.68, 9.46], [10.58, 2.79, 0.51], [0.9, 9.23, 10.63], [8.47, 4.66, 0.84], [5.41, 0.94, 1.0], [9.11, 7.56, 2.02], [5.54, 2.95, 3.4], [1.81, 8.93, 5.45]], "Hf": [[6.53, 5.97, 4.84], [4.2, 0.0, 6.3], [10.22, 4.65, 3.79], [4.47, 3.23, 7.22], [7.2, 0.94, 5.91], [1.26, 7.37, 2.26], [0.21, 6.2, 9.74], [10.44, 0.51, 8.86], [6.45, 9.35, 3.52], [7.98, 8.81, 7.17]], "O": [[4.02, 1.59, 10.78], [5.66, 4.84, 3.33], [9.32, 7.51, 7.09], [0.22, 7.58, 0.49], [2.17, 0.98, 2.39], [7.71, 6.24, 1.33], [9.93, 0.55, 3.04], [1.21, 1.88, 4.78], [9.27, 0.66, 5.4], [0.05, 9.36, 5.29], [6.68, 0.16, 10.64], [1.5, 10.69, 9.61], [6.28, 2.25, 1.87], [3.96, 6.76, 8.36], [4.87, 4.81, 0.64], [10.08, 4.53, 10.72], [1.43, 2.57, 10.4], [10.34, 6.14, 2.43], [0.68, 5.66, 7.85], [9.58, 2.22, 9.41], [8.99, 1.73, 0.99], [0.55, 1.49, 7.41], [4.01, 3.89, 9.18], [1.48, 8.0, 9.17], [6.65, 7.3, 6.4], [2.12, 9.13, 1.3], [5.34, 1.88, 6.09], [2.28, 9.83, 7.03], [10.65, 4.04, 6.04], [9.09, 10.24, 7.96], [7.61, 10.73, 2.54], [3.16, 6.52, 2.11], [8.23, 8.22, 3.53], [4.78, 10.28, 2.21], [5.63, 10.53, 4.83], [9.5, 2.81, 4.27], [5.49, 4.98, 6.32], [2.21, 8.45, 3.68], [10.08, 10.31, 10.68], [4.58, 8.92, 6.93], [10.5, 8.76, 2.71], [2.85, 4.2, 6.52], [8.79, 4.88, 7.88], [6.28, 3.23, 8.33], [5.56, 7.49, 0.69], [0.07, 6.28, 5.1], [6.35, 10.74, 7.5], [8.58, 3.88, 2.45], [7.05, 2.15, 4.23], [6.37, 5.98, 9.22], [7.45, 3.77, 10.4], [1.59, 4.55, 4.15], [8.41, 5.39, 4.9], [8.98, 6.77, 9.82], [3.02, 10.47, 4.66], [5.66, 7.4, 3.52], [6.91, 8.59, 8.99], [3.87, 2.61, 3.99], [3.62, 1.39, 7.84], [1.86, 5.32, 10.58], [4.08, 9.76, 9.38], [2.31, 7.28, 6.33], [8.11, 8.71, 0.79], [8.39, 2.3, 6.96], [3.02, 3.61, 1.79], [7.8, 9.67, 5.28], [0.4, 3.22, 2.27]], "Ta": [[3.11, 8.4, 8.13], [7.32, 7.32, 10.41], [2.11, 2.84, 3.33], [1.54, 5.49, 6.18], [4.95, 6.23, 1.92], [8.5, 1.93, 2.87], [10.51, 2.1, 5.86], [2.84, 3.76, 10.74], [9.54, 9.8, 4.1], [2.93, 10.17, 2.76], [8.22, 3.31, 8.56]]}}, "density": {"method": "The volume that VASP's r²SCAN+rVV10 gave after the learned potential's quench.", "known_error": "It was 4% from the measured density (root mean square) in 45 oxide glasses and dense films.", "g_per_cm3": 7.61}, "thermal_conductivity": {"method": "Calculated by the harmonic theory of Allen and Feldman, in r²SCAN+rVV10 without spin, by our plane-wave PAW DFT code. That relaxed the cell's atoms again at its volume, to 0.003 eV/Å, and found its force constants by perturbation theory, at 500 eV and Γ. They were interpolated to 4×4×4 wavevectors, with the long-ranged forces of the Born charges. A mode's diffusivity sums its couplings to the others by the heat flux, and we gave that sum's delta function a Gaussian's standard deviation of 1.1 meV, which is four spacings of the lower half of the modes. The modes have Bose–Einstein statistics, and the structure is frozen at every temperature. Anharmonicity, the long free paths of sound waves, any electrons' heat and a film's interfaces are left out.", "known_error": "It usually reads low, and it failed its check on films. For about 55 bulk oxide glasses at room temperature, it gave a median 0.8 of the measured value, and 0.65 to 1.1 for eight in ten. About a quarter of those were measured as diffusivities, which we multiplied by our own heat capacities. For 19 oxide and nitride films the median was 0.8 too, but that range was 0.5 to 1.6, and it predicted the changes between one laboratory's films no better than assuming none. In–Zn and In–Ga–Zn oxides read 0.45 to 0.75, and no oxide of Hf or Zr could be checked. Other temperatures are nearly unchecked, and the cold values can be much lower still, as Si₃N₄'s was at 100 K.", "at_300_k_w_per_m_k": 0.768, "along_x_y_and_z_at_300_k_w_per_m_k": [0.8, 0.737, 0.766], "by_temperature_w_per_m_k": {"100 K": 0.387, "150 K": 0.526, "200 K": 0.631, "250 K": 0.709, "300 K": 0.768, "400 K": 0.844, "500 K": 0.887, "600 K": 0.914}}, "dielectric_response": {"method": "Perturbation theory in r²SCAN+rVV10 by our DFT code, on a shifted 2×2×2 mesh, with the ions' part from the harmonic modes at Γ. One soft mode can dominate that part in a cell.", "known_error": "These weren't themselves checked against measurements. In 356 oxide cells both constants were a median 2% above those of a method in VASP, whose static constant erred by about 25% against measured oxides. That one was 1.6 to 1.8 times too high for five of nine films with much La or Zr, and only 0.4 to 0.6 of the four highest measured constants, those of Nb₂O₅, SrTa₂O₆, LaLuO₃ and a bismuth borate.", "electronic_dielectric_constant": 4.16, "static_dielectric_constant": 16.4, "mean_born_charges_e": {"Ga": 3.2, "Hf": 5.16, "O": -2.34, "Ta": 5.77}}, "run_times": ["r²SCAN+rVV10 relaxation, perturbation theory with a field and Allen–Feldman sums in our DFT code (101 atoms): 705 s on 16 vCPUs (AMD EPYC)."]}